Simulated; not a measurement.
{"formula": "CsLu3Cu2Te6", "space_group": "C2/m", "property": "orbital make-up of the electronic states", "method": {"name": "r²SCAN+rVV10, with Löwdin's projections of the states", "program": "our DFT code", "known_error": "In our tests on 61 crystals, our DFT code and VASP agreed within 0.05 eV on a centre and 1 point on a share nine times in ten, but another choice of orbitals often changes a share by 10 to 60% of itself, and typically moves a centre by 0.1 eV, or by 0.3 for an early metal's d and 0.7 for a metal's p."}, "notes": ["Our DFT code projects the states on free atoms' orbitals, made orthogonal by Löwdin's method, and our own script averages over energy, so counts and shares are approximate.", "A shell's centre is the mean energy of the middle 80% of its filled states, over all its element's atoms, and its marks are the means around their 10% and 90% points. Its count includes its share of the bonds, so a formally empty shell has one too.", "Energies are from the valence-band top, and states are counted down to −12 eV, or −17 for Cs 5p, Lu 5d, Te 5s and Te 5p. A shell may have gaps between its marks, so its centre is a mean and needn't be a level. Weight in a distant band can pull a mark far out, and the centre too.", "The shares of the highest filled and the lowest empty state are means over any states that are degenerate with them. Those within 0.3 eV can differ, since a flatter band nearby can outweigh that state.", "The rest of the states lies in shells that aren't named, such as most elements' outer s, or in no orbital, as between the atoms. Most metals' empty p shells aren't projected on, so their neighbours' counts and shares take in part of that weight.", "The empty d shell of Cs isn't projected on, so the other atoms' shares take in part of that weight.", "The d shell of Lu is wide enough to take in part of the neighbours' states, so its weight in the filled states can be too high.", "r²SCAN puts Lu's filled 4f levels too high, so their centre is too shallow.", "These states are calculated without spin–orbit coupling, which would split Cs 5p, Lu 4f and Te 5p.", "The remaining notes are on the crystal's structure and ground state.", "r²SCAN+rVV10 puts Cu's and Ag's filled d levels too high, so such a compound's gap is typically 0.6 to 1.1 eV too narrow, and can close.", "With spin–orbit coupling a gap in r²SCAN+rVV10 is usually too narrow, so it needn't be nearer the real one than the gap without."], "values": {"filled_shells": {"Cs 5p": {"electrons_per_atom": 6.0, "centre_eV": -9.45, "lower_mark_eV": -9.8, "upper_mark_eV": -9.3}, "Lu 5d": {"electrons_per_atom": 2.0, "centre_eV": null, "lower_mark_eV": null, "upper_mark_eV": -1.4}, "Lu 4f": {"electrons_per_atom": 14.0, "centre_eV": -5.52, "lower_mark_eV": -5.6, "upper_mark_eV": -5.5}, "Cu 3d": {"electrons_per_atom": 9.8, "centre_eV": -2.54, "lower_mark_eV": -3.7, "upper_mark_eV": -1.3}, "Te 5s": {"electrons_per_atom": 1.7, "centre_eV": -11.33, "lower_mark_eV": -11.9, "upper_mark_eV": -9.1}, "Te 5p": {"electrons_per_atom": 4.6, "centre_eV": -2.84, "lower_mark_eV": -4.7, "upper_mark_eV": -1.1}}, "shares_within_0.3_eV_of_the_valence_band_top_percent": {"Te 5p": 71, "Cu 3d": 21, "Lu 5d": 5, "the rest": 2}, "shares_within_0.3_eV_of_the_conduction_band_bottom_percent": {"Lu 5d": 76, "Te 5p": 11, "Cu 3d": 2, "Te 5s": 1, "the rest": 11}, "shares_of_the_highest_filled_state_percent": {"Te 5p": 79, "Cu 3d": 19, "Lu 5d": 1, "the rest": 1}, "shares_of_the_lowest_empty_state_percent": {"Lu 5d": 75, "Te 5p": 9, "Cu 3d": 3, "Te 5s": 1, "the rest": 12}}, "structure": {"cell": {"a": 18.3, "b": 4.224, "c": 10.496, "beta": 114.25}, "sites": [["Cs", "2a", 0, 0, 0], ["Lu", "2c", 0, 0, 0.5], ["Lu", "4i", 0.2869, 0, 0.3638], ["Cu", "4i", 0.2712, 0, 0.0799], ["Te", "4i", 0.1385, 0, 0.4177], ["Te", "4i", 0.2994, 0, 0.8582], ["Te", "4i", 0.4239, 0, 0.2804]], "relaxed_in": "r²SCAN+rVV10", "starting_structure": "a calculated one, made by putting other elements into a structure from the Materials Project or the Crystallography Open Database and relaxing it with the learned potential PET-OMat"}, "ground_state": {"method": "r²SCAN+rVV10", "program": "our DFT code", "energy_above_hull_meV_per_atom": 0, "magnetic_order": "none"}, "notes_on_the_results": {"notes": ["Part of Lu 5d lies far down, among the s bands, which pull its lower mark down to −10.8 eV, and can pull its centre too, which comes out at −3.68 eV, so neither is given as a value.", "The highest energy at which Cs 5p holds most of the states is −9.19 eV, and the next band begins 3.55 eV above that."]}, "run_times": {"this_property": ["Our DFT code, r²SCAN+rVV10 single point with density of states (12 atoms, 147 k-points, 1,176-point k-mesh for the density of states): 2.7 min on 16 vCPUs (Intel Xeon)."]}}